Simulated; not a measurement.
{"formula": "ZrTeS4", "space_group": "C2/m", "property": "relaxed structure and formation energy", "method": {"name": "r²SCAN+rVV10", "program": "dft", "known_error": "On layered crystals in our tests, it missed measured formation enthalpies by 0.08 eV per atom and volumes by 1.9% on average. Its competing phases and elements may have used any of our builds. Put on one zero, their energies agreed within 0.13 meV per atom in nine of ten, but about one magnetic run in fifty ended in another state."}, "notes": ["A learned potential took the relaxation's first steps, and DFT finished it. No distortion of lower symmetry was looked for, except any that an order of spins or orbitals brings, so the crystal may be unstable against one.", "The values with spin–orbit coupling rest on a further run, with no atom moved. All the others leave it out.", "The hull is built from a list of measured and predicted phases of these elements, in the same method. Most of those were relaxed by a learned potential and then loosely by DFT, which in a few left the potential's cell as it was.", "In our tests the cohesive energies of 22 transition metals missed by 0.4 eV per atom on average, and a compound carries its elements' errors in proportion.", "A label such as S1 counts that element's sites, in the structure's order.", "The formation energy is relative to ω-Zr (lower in r²SCAN+rVV10 than its usual form), trigonal Te and orthorhombic S₈.", "Our list of phases has no other structure of this formula, so none was compared.", "Without spin–orbit coupling, a narrow gap in r²SCAN+rVV10 of a compound of Sb, Te, Hg or Tl can be too wide as well as too narrow."], "values": {"formation_energy_eV_per_atom": -0.855, "energy_above_hull_meV_per_atom": 104, "cohesive_energy_eV_per_atom": 4.32, "band_gap_eV": 1.07, "gap_is_direct": true, "least_direct_gap_eV": 1.07, "density_g_per_cm3": 4.03, "volume_Å3_per_atom": 23.85, "magnetic_order": "none", "formation_energy_with_spin_orbit_eV_per_atom": -0.848, "band_gap_with_spin_orbit_eV": 0.97, "least_direct_gap_with_spin_orbit_eV": 0.97, "dimensions_of_bonding": 2, "is_polar": false, "nearest_neighbours_Å": {"Zr–S": 2.58, "Te–S": 2.63}, "neighbours": {"Zr": "6 S (4 at 2.58 and 2 at 2.59 Å) [ZrS₆ octahedron]", "Te": "6 S (2 at 2.63 and 4 at 2.65 Å) [TeS₆ octahedron, angles 86 to 94°]", "S1": "1 Zr at 2.59 Å and 2 Te at 2.65 Å", "S2": "2 Zr at 2.58 Å and 1 Te at 2.63 Å"}, "shortest_distances_of_other_pairs_Å": {"Zr–Zr": 3.72}, "lowest_mixture_of_other_formulas": [{"formula": "ZrS3", "space_group": "P2_1/m", "share_of_atoms": 0.667, "formation_energy_eV_per_atom": -1.439, "structure_is_from": "the Materials Project"}, {"formula": "S", "share_of_atoms": 0.167}, {"formula": "Te", "share_of_atoms": 0.167}], "energy_above_that_mixture_meV_per_atom": 104}, "structure": {"cell": {"a": 13.362, "b": 3.725, "c": 6.569, "beta": 118.94}, "sites": [["Zr", "2a", 0, 0, 0], ["Te", "2d", 0, 0.5, 0.5], ["S", "4i", 0.1266, 0, 0.802], ["S", "4i", 0.378, 0, 0.7164]], "relaxed_in": "r²SCAN+rVV10", "before_relaxation": {"source": "a calculated one from the Alexandria database", "space_group": "C2/m", "cell": {"a": 14.814, "b": 3.755, "c": 6.611, "beta": 116.34}, "sites": [["Zr", "2a", 0, 0, 0], ["Te", "2d", 0, 0.5, 0.5], ["S", "4i", 0.1116, 0, 0.788], ["S", "4i", 0.3919, 0, 0.729]]}}, "notes_on_the_results": {"notes": ["Through its 6 S, Zr shares edges with 2 Zr and 4 Te. Through its 6 S, Te shares edges with 4 Zr and 2 Te.", "The strongest bonds, judged by their lengths, form layers, and the shortest contact between those is S–S at 3.58 Å.", "No moments survive from a start with parallel spins.", "The band gap is direct, at the zone-boundary point k = (0, 0, 0.5). Here k is in the reciprocal axes of the conventional cell."]}, "run_times": {"relaxation_and_ground_state": ["The learned potential PET-MAD, first guess at the structure, which DFT may not use (6 atoms): 14 s on 4 vCPUs (AMD EPYC).", "r²SCAN+rVV10 single point, 2 runs (6 atoms): 7 s (48 k-points) and 21 s (60 k-points, spin-polarised) on 4 vCPUs (Intel Xeon).", "r²SCAN+rVV10 relaxation, 2 runs (6 atoms): 19 s (72 k-points, 6 steps) and 30 s (60 k-points, 7 steps) on 4 vCPUs (Intel Xeon).", "r²SCAN+rVV10 relaxation (6 atoms, 288 k-points, 6 steps): 16 s on 16 vCPUs (Intel Xeon).", "r²SCAN+rVV10 single point with band energies, 2 runs (6 atoms, 72 k-points): 8 s (bands at 5 k-points) and 18 s (bands at 113 k-points) on 4 vCPUs (Intel Xeon).", "r²SCAN+rVV10+SOC single point with band energies (6 atoms, 48 k-points, bands at 10 k-points): 6 s on 16 vCPUs (Intel Xeon).", "Together these used 14 vCPU-minutes."]}}